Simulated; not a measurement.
{"step": "SiFI2* → SiFI* + I*", "face": "CsCl-type RuSi(110)", "about": "Part of a network of reactions for the thermal atomic layer deposition of RuSi on itself. The slab was cut from the crystal at rev-vdW-DF2's lattice (a = 2.931 Å), and is 6.3 Å thick, with its lowest 50% of atoms held and Ru and Si outermost. In rev-vdW-DF2 it had the lowest surface energy of 8 endings of 5 low-index faces that aren't polar, each in its smallest cell, at chemical potentials midway between those of the film's equilibria with its two neighbouring solids. In rev-vdW-DF2's tests of this slab with Cl, CO and an adatom, a finer k-mesh than the energies' moved an energy of adsorption by up to 0.03 eV (1.5%), a wider cell (where the site was the same) by 0.02 eV (1.1%), and more held layers by 0.04 eV (2.2%), where the percentages are of those energies' mean size. The film is taken to be this form of the crystal, though it may grow in another, or be amorphous.", "method": "Plane-wave PAW DFT in our DFT code. rev-vdW-DF2 made the structures and vibrations, from starts that learned potentials proposed, and r²SCAN+rVV10, optB88-vdW and RPBE are single points on those structures. optB88-vdW is close kin to rev-vdW-DF2, so their agreement shows little, and RPBE has no dispersion, so it binds large fragments too weakly. A star marks what is adsorbed. Each fragment is alone in its cell on a clean face, where a film that grows is crowded and rough. Energies are electronic, with no zero-point energy unless they say so. The slab is Ru32Si32, with its lowest 32 atoms held, in a cell of 0.97 nm² by 22.5 Å, with a dipole correction. Its k-mesh is 2×2 shifted for structures and 3×3 for energies, which are extrapolated from a Gaussian smearing of 0.2 eV. Each energy had a search for lower electronic states. rev-vdW-DF2's also tested for a magnet, and the other methods have spin only where it found one. Wavenumbers are with the slab held still, so by the reduced mass the stretch of a bond to one of its atoms is too low, by up to about half where that atom is much the lighter. Reactants and products are each at their lowest found, and apart, from runs that aren't among those timed here. Atoms count as bonded within 1.22 times the sum of their covalent radii plus 0.1 Å, and hollows of different stacking aren't told apart.", "search": "The learned potential PET-MAD began 18 scans and 40 guesses with the bonds half made, and refined the lowest, which it also tried at 24 other places. Another learned potential climbed from 32 copies of the lowest tops. DFT tried 2 of the lowest paths, and a lower one may exist. Moves between sites and conformers are taken to be faster than the step. One calculator jumped between all these structures, which is the likely cause of any warning on its trajectory's energy.", "known_errors": ["Against 15 barriers of small molecules on Ru, Rh, Ir and NiAl, derived from measurements (three are those of functionals that match molecular beams, one of them RPBE), the mean absolute error was 0.41 eV (46% of the mean size) in rev-vdW-DF2, 0.50 (55%) in r²SCAN+rVV10, 0.35 (39%) in optB88-vdW and 0.16 (18%) in RPBE. On average rev-vdW-DF2 put the 7 from the gas 0.56 eV (77%) too low, the 5 splittings on the surface 0.29 eV (31%) too low and the 3 recombinations 0.28 eV (22%) too high. In rev-vdW-DF2, 29 differences between them of over 0.2 eV (0.87 on average) were 58% off, and 86% had the right sign. So rev-vdW-DF2 missed our pass mark (0.2 eV and 25%, with differences under 50% off and 85% right in sign). RPBE met it. Trends between faces are barely tested. No measured case had a halogen, a precursor or a large ligand, or was on Mo or a silicide.", "A random 162 steps were searched again on PET-MAD alone, about three times as hard and from another seed. In rev-vdW-DF2 its top was over 0.1 eV lower (about 14% of a typical barrier) in 24, and that much higher in 11. Only 10 of the lower ones were converged saddles that lead to the products, and those were at most 0.5 eV lower.", "As a test of the program alone, VASP made r²SCAN+rVV10 single points on the same structures for 1099 steps of smaller fragments without spin. Its barriers differed from our DFT code's by a mean 0.004 eV (0.6% of their mean size), and by at most 0.03."], "outcome": "The top is a saddle that was converged on DFT's forces, with a negative curvature along its mode. DFT relaxations from its two sides gave the structures before and after it. Those could stop at 0.05 eV/Å, so either may be a shelf and no true minimum.", "top_above_the_reactants_eV": {"rev-vdW-DF2": 0.32, "r²SCAN+rVV10": 0.35, "optB88-vdW": 0.32, "RPBE": 0.36, "range": "0.04 eV, 12% of their mean size (0.03 eV without RPBE)"}, "reaction_energy_eV": {"rev-vdW-DF2": 0.08, "r²SCAN+rVV10": 0.09, "optB88-vdW": 0.1, "RPBE": -0.05, "range": "0.15 eV, of values near zero (0.02 eV without RPBE)", "signs": "differ, but only by RPBE's"}, "rates": {"about": "By transition-state theory, at kT/h over the highest in free energy of the top and the two sides, with no tunnelling, diffusion or count of equivalent paths. Where two fragments meet, a constant is per site, and is to be multiplied by both coverages. The adsorbate's atoms vibrate harmonically on a rigid slab, with imaginary modes and those under 50 cm⁻¹ raised to that, which understates the entropy of what is loosely bound.", "°C": [200, 300, 400], "forward": {"rev-vdW-DF2_zero_point_change_to_the_top_eV": -0.01, "rev-vdW-DF2_prefactor_over_the_top_at_300_°C_per_s": "6.1e+12", "log10_rate_constant_per_s": {"rev-vdW-DF2": [9.5, 10.1, 10.5], "r²SCAN+rVV10": [9.1, 9.8, 10.2], "optB88-vdW": [9.4, 10.0, 10.5], "RPBE": [9.1, 9.7, 10.2], "range": [0.4, 0.4, 0.3], "range_without_RPBE": [0.4, 0.3, 0.3]}}, "backward": {"rev-vdW-DF2_zero_point_change_to_the_top_eV": -0.01, "rev-vdW-DF2_prefactor_over_the_top_at_300_°C_per_s": "3.7e+12", "log10_rate_constant_per_s": {"rev-vdW-DF2": [10.1, 10.6, 10.9], "r²SCAN+rVV10": [9.8, 10.3, 10.7], "optB88-vdW": [10.3, 10.7, 11.0], "RPBE": [8.3, 9.0, 9.6], "range": [2.0, 1.7, 1.4], "range_without_RPBE": [0.5, 0.4, 0.3]}}}, "in_rev-vdW-DF2": {"apart": {"SiFI2*": "Si to 1 Ru; I to 1 Ru (×2)", "SiFI*": "Si to 2 Ru and 2 Si", "I*": "I to 2 Ru"}, "along_the_path": {"before": {"eV_against_the_top_on_the_structures_mesh": -0.31, "parting_Si2–I4_Å": 2.73, "bonded": "Si to 1 Ru; I to 1 Ru (×2)"}, "top": {"eV_against_the_top_on_the_structures_mesh": 0.0, "parting_Si2–I4_Å": 3.6, "bonded": "Si to 1 Ru; I to 1 Ru (×2)"}, "after": {"eV_against_the_top_on_the_structures_mesh": -0.08, "parting_Si2–I4_Å": 4.36, "bonded": "Si to 1 Ru; I to 1 Ru; I to 2 Ru"}}, "at_the_top": {"bonds_to_the_slab_Å": {"Si2–Ru(s)": [2.24], "I3–Ru(s)": [2.87], "I4–Ru(s)": [2.76]}, "own_bonds_Å": {"F1–Si2": 1.6, "Si2–I3": 2.57}, "bader_charge_e": 0.02, "bader_charges_e": {"F1": -0.85, "Si2": 1.47, "I3": -0.31, "I4": -0.29}, "work_function_eV": {"clean": 5.14, "with_it": 4.96}, "d_band_centre_of_the_bonded_atoms_when_clean_eV": -1.33, "largest_move_of_a_slab_atom_Å": 0.14, "wavenumbers_cm-1": "44i 33 40 50 63 81 110 136 152 210 349 856", "structure_Å": "F1 0.00 0.00 3.57; Si2 -0.65 -0.48 2.18; I3 -2.01 -2.57 2.82; I4 -2.75 2.43 2.49; Ru(s) -0.30 -0.42 -0.02; Ru(s) -1.97 -2.83 -0.04; Ru(s) -3.65 2.01 -0.09"}}, "run_times": ["a search for a fragment's poses with the learned potential PET-MAD (68 atoms): 222 s on 16 vCPUs (AMD EPYC).", "a search for a step's saddles with the learned potential PET-MAD (68 atoms): 298 s on 16 vCPUs (AMD EPYC).", "rev-vdW-DF2 search for a saddle and its ends in our DFT code, with the learned potential PET-MAD choosing the steps (68 atoms): 402 s on 16 vCPUs (AMD EPYC).", "rev-vdW-DF2 relaxation of a slab in our DFT code (64 atoms): 22 s on 16 vCPUs (AMD EPYC).", "rev-vdW-DF2 single point on a slab in our DFT code, with a search for lower electronic states, 3 runs (64 to 68 atoms): 13 to 144 s each on 16 vCPUs (AMD EPYC).", "r²SCAN+rVV10 single point on a slab in our DFT code, with a search for lower electronic states, 2 runs (64 to 68 atoms): 57 to 239 s each on 16 vCPUs (AMD EPYC, Intel Xeon).", "optB88-vdW single point on a slab in our DFT code, with a search for lower electronic states, 2 runs (64 to 68 atoms): 24 to 25 s each on 16 vCPUs (AMD EPYC).", "RPBE single point on a slab in our DFT code, with a search for lower electronic states, 2 runs (64 to 68 atoms): 15 to 20 s each on 16 vCPUs (AMD EPYC).", "searches for saddles and their ends with a learned potential, and not DFT (68 atoms): 6 s on one shared H100.", "rev-vdW-DF2 force constants of an adsorbate by finite differences in our DFT code (68 atoms): 285 s on 16 vCPUs (AMD EPYC)."]}